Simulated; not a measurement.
{"formula": "BaSrIn", "space_group": "I4mm", "property": "plasma frequency and Fermi velocity", "method": {"name": "r²SCAN", "program": "The DFT code and BoltzTraP2 26.3.1", "known_error": "In our tests on 28 metals, its plasma frequencies missed the measured ones by 13% in the median and were mostly too high, most of all in the magnets Fe and FeSn, at 1.7 and 2.6 times the measured."}, "notes": ["BoltzTraP2 interpolated the bands from 161 irreducible k-points. The sums over the Fermi surface are at 300 K, without spin–orbit coupling. The plasma frequency is Drude's, unscreened. All electrons are taken to have one mean free path λ, which isn't calculated. Correlations that make electrons heavier are left out.", "These are the figures of the magnetic order that is given, and can change much with that order."], "caution": "The crystal's structure or ground state is in some doubt; see the notes after the results.", "values": {"plasma_frequency_eV": 3.19, "rms_fermi_velocity_1e5_m_per_s": 5.46, "resistivity_times_mean_free_path_1e-16_ohm_m2": 28.5, "lowest_plasma_frequency_eV": 2.48, "highest_plasma_frequency_eV": 3.49, "resistivity_times_mean_free_path_along_best_axis_1e-16_ohm_m2": 24.5, "resistivity_times_mean_free_path_along_worst_axis_1e-16_ohm_m2": 42.0, "spin_polarisation_of_current_percent": 5}, "structure": {"cell": {"a": 4.205, "c": 15.08}, "sites": [["Ba", "2a", 0, 0, 0], ["Sr", "2a", 0, 0, 0.2612], ["In", "2a", 0, 0, 0.6423]], "relaxed_in": "r²SCAN", "starting_structure": "a calculated one from the Alexandria database"}, "ground_state": {"method": "r²SCAN", "program": "dft", "energy_above_hull_meV_per_atom": 37, "magnetic_order": "ferromagnetic", "kind_of_order_is_decided_in_this_method": false}, "notes_on_the_results": {"notes": ["The plasma frequency is 3.49 eV in the ab plane and 2.48 along c, with a root mean square of 3.19.", "The resistivity times λ is 24.5 × 10⁻¹⁶ Ω m² in the ab plane and 42.0 along c, with a harmonic mean of 28.5.", "The mean plasma frequency is 2.31 eV for the majority spin and 2.20 eV for the minority spin, which add in squares. In these sums the two spins have 0.39 and 0.19 states per eV and atom, with root-mean-square velocities of 4.85 and 6.52 × 10⁵ m/s. With one relaxation time, the current's spin polarisation is 5%, in favour of the majority spin.", "The remaining notes are on the crystal's structure and ground state.", "Another structure of this formula, one from Alexandria in space group Pnma, lies 15 meV per atom below the crystal.", "The magnetic order is undecided, since no order with opposed spins was tried. DFT often gives a metal weak moments that the real one lacks, so this one's may not be real."]}, "run_times": {"this_property": ["r²SCAN single point with band energies (3 atoms, 1,728 k-points, bands at 60 k-points, spin-polarised): 63 s on 4 vCPUs (AMD EPYC).", "r²SCAN single point with band energies, 2 runs (3 atoms, 1,728 k-points, spin-polarised): 17 s (bands at 161 k-points) and 28 s (bands at 320 k-points) on 16 vCPUs (AMD EPYC).", "BoltzTraP2, band interpolation and Boltzmann transport, 2 runs (3 atoms, 6 bands): 9 s (60 irreducible k-points) and 9 s (161 irreducible k-points) on 4 vCPUs (AMD EPYC).", "Together these used 17 vCPU-minutes."]}}